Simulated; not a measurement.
{"formula": "Cs2MgTe2", "space_group": "Ibam", "property": "Bader charges", "method": {"name": "r²SCAN+rVV10, with Bader's analysis of the density", "program": "our DFT code", "known_error": "In our tests on over 100 crystals, our DFT code's and VASP's mean charges of an element differed by 0.01 e in the median, and by about 0.3 e at most, in perchlorates, where our DFT code's match a calculation with all the electrons."}, "notes": ["A Bader charge is not an oxidation state: in a salt it's usually smaller, and in an alloy it also counts how the atoms share the space.", "Our own script averages the atoms' charges, and gives any maximum of the density on a bond between two like atoms of a non-metal or metalloid to those atoms.", "The values leave out spin–orbit coupling.", "The remaining notes are on the crystal's structure and ground state.", "The gap in r²SCAN+rVV10 is typically 20 to 30% too narrow, by our tests."], "structure": {"cell": {"a": 7.98, "b": 15.29, "c": 7.247}, "sites": [["Cs", "8j", 0.1666, 0.3536, 0], ["Mg", "4a", 0, 0, 0.25], ["Te", "8j", 0.1868, 0.1018, 0]], "relaxed_in": "r²SCAN+rVV10", "starting_structure": "a calculated one, made by putting other elements into a structure from the Materials Project or the Crystallography Open Database and relaxing it with the learned potential PET-OMat"}, "values": {"mean_charges_e": {"Cs": 0.76, "Mg": 1.59, "Te": -1.56}, "mean_basin_volumes_Å3": {"Cs": 42.8, "Mg": 7.4, "Te": 61.9}}, "ground_state": {"method": "r²SCAN+rVV10", "program": "our DFT code", "energy_above_hull_meV_per_atom": 0, "magnetic_order": "none"}, "run_times": {"this_property": ["Our DFT code, r²SCAN+rVV10 single point with Bader charges (10 atoms, 96 k-points): 53 s on 4 vCPUs (Intel Xeon)."]}}